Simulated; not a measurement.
{"formula": "Ti4WIr3", "space_group": "P4/mmm", "property": "optical response and colour of a metal", "method": {"name": "r²SCAN", "program": "dft", "known_error": "In our tests on 21 metals, its reflectance near 633 nm missed the measured one by 4 percentage points in the median, but by 19 to 28 in copper, TiN and AuAl₂, and in an earlier test by 38 in VN."}, "notes": ["The spectrum is that of independent particles, without local fields or spin–orbit coupling. The free electrons' damping isn't calculated, but taken as 0.1 eV. The transitions between bands are smeared by 0.1 eV, and their lifetimes, which would smooth peaks and dips, are left out.", "A reflectance is a flat surface's at normal incidence, and the colour is that of its mirror reflection in daylight. They and ε are means over polarisations. The film is free-standing and has that mean ε, and the sunlight is AM1.5G. The sphere is far smaller than the wavelength, and a value for a range is a mean over photon energy. The dip is the lowest clear local minimum from 390 to 750 nm, and its place is only rough.", "The lowest plasmon is taken as the first energy at which ε₁ rises through zero with an ε₂ under 2, or under 5 if that zero is sharp. The strongest peak of energy loss can lie far higher. Over 8 eV ε₁ often grazes zero, so the plasmon can be many eV wide, and another zero could have counted. Its energy hasn't been tested against measurement."], "caution": "The crystal's structure or ground state is in some doubt; see the notes after the results.", "values": {"unscreened_plasma_energy_of_free_electrons_eV": 4.19, "least_unscreened_plasma_energy_over_polarisations_eV": 2.21, "polarisation_of_plasmon_and_onset": "across c", "lowest_plasmon_eV": 13.16, "interband_onset_eV": null, "reflectance_percent": {"450 nm": 50, "550 nm": 53, "633 nm": 55, "650 nm": 56}, "permittivity_at_633_nm": {"ε1": 0.96, "ε2": 24}, "dip_in_reflectance": {"wavelength_nm": 420, "reflectance_percent": 48}, "interband_ε2": {"0.5 eV": 53, "0.75 eV": 46, "1 eV": 38, "1.25 eV": 36, "1.5 eV": 35, "2 eV": 23, "3 eV": 18, "5 eV": 16}, "colour_CIELAB": {"L*": 78, "a*": -1, "b*": 3, "C*": 3}, "sunlight_absorbed_by_an_opaque_piece_percent": 40, "daylight_through_a_10_nm_film_percent": 19, "width_of_hyperbolic_range_eV": 0.0, "absorption_of_a_small_sphere_in_water_um2_per_um3": {"400 to 700 nm": 11, "700 to 1350 nm": 4.0}, "mean_interband_ε2_from_800_to_2500_nm": 41}, "structure": {"cell": {"a": 3.137, "c": 12.281}, "sites": [["Ti", "2g", 0, 0, 0.124], ["Ti", "2g", 0, 0, 0.3751], ["W", "1c", 0.5, 0.5, 0], ["Ir", "1d", 0.5, 0.5, 0.5], ["Ir", "2h", 0.5, 0.5, 0.2564]], "relaxed_in": "r²SCAN", "starting_structure": "a guess, made by putting other elements into a known structure and scaling its cell"}, "ground_state": {"method": "r²SCAN", "program": "dft", "energy_above_hull_meV_per_atom": 74, "magnetic_order": "none"}, "notes_on_the_results": {"notes": ["The free electrons' plasma energy is 4.19 eV (4.9 across c and 2.2 along c). The plasmon is given for light polarised across c, where the crystal conducts best. That polarisation's ε₁ first rises through zero at 1.89 eV, but with an ε₂ of 20 that is too damped to count as a plasmon. The lowest zero that is sharp, or has little loss, is the plasmon at 13.16 eV.", "Up to 8 eV, the mean ε₂ of the transitions between bands has a local peak of 23 at 4.1 eV. For light polarised across c, the ε₂ of the transitions between bands is already over 1 at 0.3 eV, the lowest energy that is looked at, so no onset is given. A clear window, in which it stays under 1 just above the plasmon, is looked for only where the plasmon lies under 5 eV.", "At 633 nm, by axis, ε is 1.9 + 19i across c and −0.87 + 35i along c. Depending on the polarisation, it reflects 51% across c and 63% along c, a contrast of 11 points by the unrounded values.", "The absorption of a small sphere of it in water has no strong, clear peak between 0.5 and 5 eV, but rises to 32 μm² per μm³ by 5 eV. The sphere's plasmon needs ε₁ near −3.5 and a small ε₂.", "From 0.53 eV to 1.88 eV, ε₁ is negative for one polarisation and positive for another, and that is the widest of several such stretches. But to count as hyperbolic it has to be larger in size than ε₂ in both, and no such range is 0.05 eV wide. Within that stretch it comes nearest at 0.73 eV, where ε is −27 + 58i across c and 18 + 38i along c.", "The remaining notes are on the crystal's structure and ground state.", "The crystal lies 74 meV per atom above another structure of this formula, one from Alexandria in space group I4/mmm."]}, "run_times": {"this_property": ["r²SCAN single point with independent-particle optics (8 atoms, 484 k-points, 242-point k-mesh for the optics, 137 bands, k·p interpolation between the k-points): 2.1 min on 4 vCPUs (Intel Xeon)."]}}